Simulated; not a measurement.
{"series": "A surface atom takes its neighbour's end group and leaves with two (the surface: Si(100)-(2×1), with one Cl on each dimer atom; the site: 1; the atom's end groups: Cl; the atom's bonds to the solid: 3; the group that moves: Cl)", "what_changes": "the reacting element", "about": "These values are gathered from the members' own records, and the series may have further members that aren't given here. A pair of members is compared in the methods that have both. The methods disagree on it if two put it in opposite orders, each by more than any stated margin, and it's otherwise too close to tell if one is within that margin. Signs are counted likewise. A percentage is null where the mean size is within the margin. Agreement between methods doesn't show that they're right.", "quantities": [{"quantity": "the largest rise on the whole way from the reactants to the products, any desorption included, in eV", "methods_and_checks": ["Plane-wave PAW DFT on slabs in the DFT code, with no zero-point terms. A learned potential proposed the structures, r²SCAN+rVV10 converged them, and any other method is a single point on those. Against seven measured activation energies of eliminations from silanes, halodisilanes and germanes in the gas, r²SCAN+rVV10 with zero-point terms was off by 0.18 eV on average (8%), and missed our mark on the changes between like reactions (0.28 eV off, or about 100% of their mean size). On those molecules ωB97M-V (7%) and CCSD(T) (5%) met our marks. Taking SiF₂, SiCl₂, GeCl₂ or GeBr₂ out of a whole dimer on a perfect (100) terrace needed about twice the energy that their measured desorption temperatures imply (2.1 eV or 93% more, for an assumed prefactor of 10¹⁴ per second), which missed our mark, so a real face probably loses them by another route. RPBE has no dispersion term, so can put a state that dispersion binds, as it does a large adsorbed molecule, far too high. The methods' agreement is therefore also counted without it."], "members": [{"member": "Ge", "note": "Its own record lists a doubt.", "r²SCAN+rVV10": 5.09, "HSE06-D3(BJ)": 5.26, "rev-vdW-DF2": 4.28, "RPBE": 3.5}, {"member": "Si", "note": "Its own record lists a doubt.", "r²SCAN+rVV10": 5.61, "HSE06-D3(BJ)": 5.78, "rev-vdW-DF2": 4.85, "RPBE": 4.41}], "agreement": {"margin": 0.03, "all methods but RPBE": {"on_each_member's_sign": {"agree": 2, "disagree": 0}, "on_each_pair's_order": {"agree": 1, "disagree": 0}}, "all methods": {"on_each_member's_sign": {"agree": 2, "disagree": 0}, "on_each_pair's_order": {"agree": 1, "disagree": 0}}, "HSE06-D3(BJ) against r²SCAN+rVV10": {"on_each_member's_sign": {"agree": 2, "disagree": 0}, "on_each_pair's_order": {"agree": 1, "disagree": 0}, "mean_difference": 0.17, "mean_absolute_difference_as_percent_of_the_mean_size": 3.2, "mean_absolute_difference_in_changes_between_members_as_percent_of_their_mean_size": 0.0}, "rev-vdW-DF2 against r²SCAN+rVV10": {"on_each_member's_sign": {"agree": 2, "disagree": 0}, "on_each_pair's_order": {"agree": 1, "disagree": 0}, "mean_difference": -0.785, "mean_absolute_difference_as_percent_of_the_mean_size": 14.7, "mean_absolute_difference_in_changes_between_members_as_percent_of_their_mean_size": 9.6}, "RPBE against r²SCAN+rVV10": {"on_each_member's_sign": {"agree": 2, "disagree": 0}, "on_each_pair's_order": {"agree": 1, "disagree": 0}, "mean_difference": -1.4, "mean_absolute_difference_as_percent_of_the_mean_size": 26.1, "mean_absolute_difference_in_changes_between_members_as_percent_of_their_mean_size": 75.0}}}, {"quantity": "the reaction energy, in eV", "methods_and_checks": ["Plane-wave PAW DFT on slabs in the DFT code, with no zero-point terms. A learned potential proposed the structures, r²SCAN+rVV10 converged them, and any other method is a single point on those. Against seven measured activation energies of eliminations from silanes, halodisilanes and germanes in the gas, r²SCAN+rVV10 with zero-point terms was off by 0.18 eV on average (8%), and missed our mark on the changes between like reactions (0.28 eV off, or about 100% of their mean size). On those molecules ωB97M-V (7%) and CCSD(T) (5%) met our marks. Taking SiF₂, SiCl₂, GeCl₂ or GeBr₂ out of a whole dimer on a perfect (100) terrace needed about twice the energy that their measured desorption temperatures imply (2.1 eV or 93% more, for an assumed prefactor of 10¹⁴ per second), which missed our mark, so a real face probably loses them by another route. RPBE has no dispersion term, so can put a state that dispersion binds, as it does a large adsorbed molecule, far too high. The methods' agreement is therefore also counted without it."], "members": [{"member": "Ge", "note": "Its own record lists a doubt.", "r²SCAN+rVV10": 5.09, "HSE06-D3(BJ)": 5.26, "rev-vdW-DF2": 4.28, "RPBE": 3.37}, {"member": "Si", "note": "Its own record lists a doubt.", "r²SCAN+rVV10": 5.61, "HSE06-D3(BJ)": 5.78, "rev-vdW-DF2": 4.85, "RPBE": 4.01}], "agreement": {"margin": 0.03, "all methods but RPBE": {"on_each_member's_sign": {"agree": 2, "disagree": 0}, "on_each_pair's_order": {"agree": 1, "disagree": 0}}, "all methods": {"on_each_member's_sign": {"agree": 2, "disagree": 0}, "on_each_pair's_order": {"agree": 1, "disagree": 0}}, "HSE06-D3(BJ) against r²SCAN+rVV10": {"on_each_member's_sign": {"agree": 2, "disagree": 0}, "on_each_pair's_order": {"agree": 1, "disagree": 0}, "mean_difference": 0.17, "mean_absolute_difference_as_percent_of_the_mean_size": 3.2, "mean_absolute_difference_in_changes_between_members_as_percent_of_their_mean_size": 0.0}, "rev-vdW-DF2 against r²SCAN+rVV10": {"on_each_member's_sign": {"agree": 2, "disagree": 0}, "on_each_pair's_order": {"agree": 1, "disagree": 0}, "mean_difference": -0.785, "mean_absolute_difference_as_percent_of_the_mean_size": 14.7, "mean_absolute_difference_in_changes_between_members_as_percent_of_their_mean_size": 9.6}, "RPBE against r²SCAN+rVV10": {"on_each_member's_sign": {"agree": 2, "disagree": 0}, "on_each_pair's_order": {"agree": 1, "disagree": 0}, "mean_difference": -1.66, "mean_absolute_difference_as_percent_of_the_mean_size": 31.0, "mean_absolute_difference_in_changes_between_members_as_percent_of_their_mean_size": 23.1}}}]}